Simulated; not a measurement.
{"formula": "Ca2MgGa6", "space_group": "P-3m1", "property": "Bader charges", "method": {"name": "r²SCAN, with Bader's analysis of the density", "program": "our DFT code", "known_error": "In our tests on over 100 crystals, our DFT code's and VASP's mean charges of an element differed by 0.01 e in the median, and by about 0.3 e at most, in perchlorates, where our DFT code's match a calculation with all the electrons."}, "notes": ["A Bader charge is not an oxidation state: in a salt it's usually smaller, and in an alloy it also counts how the atoms share the space.", "Our own script averages the atoms' charges, and gives any maximum of the density on a bond between two like atoms of a non-metal or metalloid to those atoms.", "Electrons between the atoms, as in an electride, count as an atom's unless the density has a maximum there."], "structure": {"cell": {"a": 5.951, "c": 5.973}, "sites": [["Ca", "2d", "1/3", "2/3", 0.1442], ["Mg", "1a", 0, 0, 0], ["Ga", "6i", 0.182, 0.818, 0.6563]], "relaxed_in": "r²SCAN", "starting_structure": "a calculated one from the Alexandria database"}, "values": {"mean_charges_e": {"Ca": 1.35, "Mg": 1.46, "Ga": -0.69}, "mean_basin_volumes_Å3": {"Ca": 14.7, "Mg": 7.2, "Ga": 24.4}}, "ground_state": {"method": "r²SCAN", "program": "our DFT code", "energy_above_hull_meV_per_atom": 70, "magnetic_order": "none"}, "run_times": {"this_property": ["Our DFT code, r²SCAN single point with Bader charges (9 atoms, 675 k-points): 32 s on 4 vCPUs (Intel Xeon)."]}}